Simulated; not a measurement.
{"formula": "Ni4Cu4Ga", "space_group": "I4/mmm", "property": "magnetic moments under pressure", "method": {"name": "r²SCAN, from cells of slightly less and more volume with the shape and atoms relaxed, at 0 K", "program": "dft", "known_error": "In our tests of r²SCAN on three strongly magnetic metals, the net moment's fall with pressure was within 12% of the measured one in two of them, but three times too small in YFe₂, and in 29 crystals whose d ln m/d ln V was 1 or more, another meta-GGA found no magnetic order in half, and typically differed by a factor of two in the rest."}, "caution": "The crystal's structure or ground state is in some doubt; see the notes after the results.", "values": {"log_moment_slope_with_log_volume": 7.14, "hydrostatic_bulk_modulus_GPa": 182}, "structure": {"cell": {"a": 7.449, "c": 3.623}, "sites": [["Ni", "8i", 0.3372, 0, 0], ["Cu", "8h", 0.331, 0.331, 0], ["Ga", "2a", 0, 0, 0]], "relaxed_in": "r²SCAN", "starting_structure": "a calculated one from the Alexandria database"}, "ground_state": {"method": "r²SCAN", "program": "dft", "energy_above_hull_meV_per_atom": 65, "magnetic_order": "antiferromagnetic", "kind_of_order_is_decided_in_this_method": false}, "notes_on_the_results": {"notes": ["With 2% less and more volume (steps of 0.02 in ln V), and the shape and atoms relaxed, in the same magnetic order, the pressure changes by +3.81 and −3.45 GPa, which is a bulk modulus of 182 GPa. Each 1% of volume changes a by 0.33% and c by 0.34%.", "The integral of the spin density's size, which is 0.16 μB per atom, changes by −15.50% when squeezed and by +13.06% when stretched, so d ln m/d ln V is 7.14.", "The remaining notes are on the crystal's structure and ground state.", "The magnetic order is undecided, since the lowest states are too close to rank with confidence. Only some starts reach its moments, and DFT often gives such a metal moments that the real one lacks, so this one's may not be real."]}, "run_times": {"this_property": ["r²SCAN relaxation in a fixed cell, 5 runs (18 atoms, 448 k-points, spin-polarised): from 23 s (1 step) to 60 s (3 steps) on 16 vCPUs (AMD EPYC), summing to 3.5 min."]}}